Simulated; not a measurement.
{"material": "Ga on CdZnTe₂(001)", "family": "semiconductors under one contact", "design": {"semiconductor": "CdZnTe2", "face": "(001)", "contact": "Ga"}, "name": "Ga on CdZnTe₂(001)", "semiconductor": "CdZnTe2", "semiconductor_face": "(001)", "contact": "Ga", "contact_structure": "α-gallium", "contact_space_group": "Cmce", "spin": "none, so any magnetic order is left out", "terminating_element": null, "segregated_element": null, "method": "Periodic cells of alternating semiconductor and contact, each with two interfaces and its own orientation of the contact, which takes the strain. The learned potential PET-MAD chose each cell's endings and arrangement. Our DFT code then relaxed all but the semiconductor's middle in r²SCAN (PAW, 480 eV). A barrier joins r²SCAN's Fermi level to the bulk's HSE06 band edges through the electrostatic potential in that middle, with spin–orbit coupling in the valence edge. It and the interface energy are means of the cell's two interfaces. The interface energy is against the bulk semiconductor and the strained contact, whose strain energy is the learned potential's, at the chemical potentials given, which are in the middle of any range that is left free, and against the pure element for any added atoms. That with no reservoir has each cell at the potentials that favour it least, of those that the two crystals allow with the difference between the two mixed elements held as given. A relaxation has settled once its forces are under 0.12 eV/Å and the next step promises under 0.03 eV, or once they are under 0.35 eV/Å and two steps have gained under 0.03 eV.", "check_against_measurements": {"summary": "The calculated electron barriers were compared with 84 published values, for cleanly laid metals and a few silicides on 16 semiconductors, and their difference between two semiconductors under one contact was 0.42 eV off (root mean square), or 0.38 eV without two partly finished cases. Diamond, SiC, GaN and ZnO were then set aside, as their barriers had been 0.6 to 1.2 eV off in separate checks of changing the contact, and on the other eleven it was 0.30 eV off, against 0.58 eV for predicting none, with barriers that were 0.16 eV too low on average, and nearly 0.4 eV on ZnS, ZnTe and CdTe. The difference between two contacts on one III–V crystal was worse than predicting none, and so was that between two nitrides or other such compounds on Si or Ge. On Ge, counting a later comparison, six of the seven contacts that were calculated under 0.35 eV measure 0.49 to 0.60. The ordered alloys, InAs, GaSb, AlSb, AlP, BP, BAs, BeTe, CdSe, the polar faces of CdS, compound contacts on any of these but Si and Ge, hole barriers, interface energies and the effect of changing the face are unchecked.", "properties": {"electron barrier": {"bar": "missed, with an error in a change of 0.42 eV, against a bar of 0.40 and 1.50 for predicting no change, once two partly finished cases are counted", "least_change_taken_as_resolved": "0.45 eV"}}, "failed": {"a barrier's change between two contacts on one III–V crystal": "an error in a change of 0.22 eV, against a bar of 0.40 and 0.17 for predicting no change", "a barrier's change between two nitrides or other such compounds on Si or Ge": "an error in a change of 0.36 eV, against a bar of 0.40 and 0.26 for predicting no change"}}, "notes": ["every interface is clean and at 0 K; the search lets the outer 3 to 4 Å of each crystal mix, which for a reactive metal can take up most or all of the contact, as that may be only 11 Å thick", "the search is short and can miss the lowest arrangement, and the barriers have no image lowering or band bending", "the k-mesh is shifted to leave out the zone's centre, so states at a band's very edge aren't sampled; a negative barrier means that the Fermi level lies in the band, and its size is rough", "VASP supplied the band edges' small steps from the k-mesh to the true extrema, and the spin–orbit shift", "the two mixed elements' chemical potentials differ as the energies of formation of CdTe and ZnTe do, or as nearly as the contact allows", "CdZnTe₂ is an ordered crystal, which stands for the alloy with equal parts", "a parent compound's calculated gap is 0.2 to 0.4 eV too narrow, so this crystal's is probably narrower than the real alloy's"], "caution": "Some of these results are doubtful; see the notes after them.", "electron_barrier_eV": 0.52, "hole_barrier_eV": 0.96, "hse06_band_gap_eV": 1.48, "interface_energy_J_per_m2": 0.4, "interface_energy_with_no_reservoir_J_per_m2": 0.63, "values_are": "means over the cells", "cells_without_a_result": 0, "barrier_standard_error_eV": 0.1, "barrier_standard_error_is": "from the 0.14 eV by which such a contact's cells usually scatter", "chemical_potentials_against_the_elements_eV": {"Cd": -0.56, "Zn": -0.56, "Te": -0.56, "Ga": 0.0}, "cells": [{"contact_face": "(110)", "contact_strains_percent": [1.4, -1.2], "area_angstrom2": 39.9, "formula": "Cd8Ga29Te18Zn8", "electron_barrier_eV": 0.6, "hole_barrier_eV": 0.87, "interface_energy_J_per_m2": 0.37, "rough_electron_barriers_at_the_semiconductors_upper_and_lower_faces_from_the_field_in_its_middle_eV": [0.54, 0.67], "k_mesh": [4, 4, 1], "largest_force_eV_per_angstrom": 0.069, "relaxation_settled": true, "thickest_mixed_layer_angstrom": 0.0, "contact_atoms": 29, "contact_atoms_over_3.6_angstrom_from_the_semiconductors": 25, "structure_from_the_learned_potential": {"lattice_angstrom": [[4.468, 4.468, 0.0], [-4.468, 4.468, 0.0], [-1.005, -1.906, 42.103]], "species": ["Ga", "Ga", "Ga", "Ga", "Ga", "Ga", "Ga", "Te", "Te", "Cd", "Cd", "Te", "Te", "Zn", "Zn", "Te", "Te", "Cd", "Cd", "Te", "Te", "Zn", "Zn", "Te", "Te", "Cd", "Cd", "Te", "Te", "Zn", "Zn", "Te", "Te", "Cd", "Cd", "Te", "Te", "Zn", "Zn", "Te", "Te", "Ga", "Ga", "Ga", "Ga", "Ga", "Ga", "Ga", "Ga", "Ga", "Ga", "Ga", "Ga", "Ga", "Ga", "Ga", "Ga", "Ga", "Ga", "Ga", "Ga", "Ga", "Ga"], "cartesian_positions_angstrom": [[2.275, 2.98, -16.774], [-2.247, 3.78, -16.494], [2.323, 5.579, -16.726], [0.073, 6.682, -15.519], [0.11, 2.24, -15.466], [-0.261, 4.489, -14.49], [4.441, 4.464, -14.444], [2.164, 4.453, -12.822], [-2.312, 4.482, -12.671], [2.249, 6.639, -11.037], [2.246, 2.298, -11.004], [0.014, 6.701, -9.306], [-0.002, 2.236, -9.303], [0.006, 0.0, -7.832], [-0.004, 4.47, -7.831], [2.234, 4.468, -6.376], [-2.234, 4.468, -6.376], [2.234, 2.234, -4.653], [2.234, 6.702, -4.653], [0.0, 6.702, -2.929], [0.0, 2.234, -2.929], [0.0, 0.0, -1.464], [0.0, 4.468, -1.464], [2.234, 4.468, 0.0], [-2.234, 4.468, 0.0], [2.234, 2.234, 1.724], [2.234, 6.702, 1.724], [0.0, 6.702, 3.447], [0.0, 2.234, 3.447], [0.0, 0.0, 4.912], [0.0, 4.468, 4.912], [2.234, 4.468, 6.376], [-2.234, 4.468, 6.376], [2.238, 2.234, 8.088], [2.238, 6.702, 8.088], [0.003, 6.697, 9.831], [0.003, 2.229, 9.83], [0.012, 8.933, 11.275], [0.012, 4.465, 11.276], [-2.226, 4.421, 12.753], [2.242, 4.419, 12.754], [2.189, 6.607, 14.479], [-2.278, 6.607, 14.486], [0.018, 7.007, 15.545], [0.013, 2.54, 15.542], [-1.003, 4.738, 16.361], [3.468, 4.736, 16.356], [-3.14, 4.036, 17.464], [1.328, 4.034, 17.454], [0.082, 6.269, 18.226], [0.07, 1.806, 18.224], [-2.036, 6.98, 19.355], [-2.044, 2.501, 19.376], [-3.254, 4.756, 20.174], [1.231, 4.747, 20.178], [3.575, 4.035, 21.325], [-0.896, 4.027, 21.28], [-2.109, 6.267, 22.073], [2.302, 6.293, 22.128], [0.242, 2.547, 23.175], [0.251, 7.102, 23.302], [3.493, 4.781, 23.992], [-0.864, 4.84, 23.978]]}, "structure_relaxed_in_r2scan": {"lattice_angstrom": [[4.468, 4.468, 0.0], [-4.468, 4.468, 0.0], [-0.891, -1.844, 42.068]], "species": ["Ga", "Ga", "Ga", "Ga", "Ga", "Ga", "Ga", "Te", "Te", "Cd", "Cd", "Te", "Te", "Zn", "Zn", "Te", "Te", "Cd", "Cd", "Te", "Te", "Zn", "Zn", "Te", "Te", "Cd", "Cd", "Te", "Te", "Zn", "Zn", "Te", "Te", "Cd", "Cd", "Te", "Te", "Zn", "Zn", "Te", "Te", "Ga", "Ga", "Ga", "Ga", "Ga", "Ga", "Ga", "Ga", "Ga", "Ga", "Ga", "Ga", "Ga", "Ga", "Ga", "Ga", "Ga", "Ga", "Ga", "Ga", "Ga", "Ga"], "cartesian_positions_angstrom": [[2.195, 3.258, -16.685], [-2.234, 4.871, -16.504], [2.223, 5.832, -16.724], [0.157, 6.751, -15.504], [0.069, 2.247, -15.503], [-0.195, 4.493, -14.496], [4.465, 4.49, -14.426], [2.169, 4.463, -12.808], [-2.298, 4.468, -12.69], [2.247, 6.637, -11.027], [2.247, 2.286, -11.017], [0.009, 6.704, -9.295], [0.005, 2.238, -9.295], [0.004, 0.002, -7.836], [-0.006, 4.47, -7.835], [2.234, 4.468, -6.376], [-2.234, 4.468, -6.376], [2.234, 2.234, -4.653], [2.234, 6.702, -4.653], [0.0, 6.702, -2.929], [0.0, 2.234, -2.929], [0.0, 0.0, -1.464], [0.0, 4.468, -1.464], [2.234, 4.468, 0.0], [-2.234, 4.468, 0.0], [2.234, 2.234, 1.724], [2.234, 6.702, 1.724], [0.0, 6.702, 3.447], [0.0, 2.234, 3.447], [0.0, 0.0, 4.912], [0.0, 4.468, 4.912], [2.234, 4.468, 6.376], [-2.234, 4.468, 6.376], [2.248, 2.234, 8.098], [2.246, 6.703, 8.098], [0.012, 6.726, 9.824], [0.014, 2.262, 9.822], [0.021, 8.967, 11.279], [0.042, 4.496, 11.287], [-2.209, 4.475, 12.745], [2.268, 4.474, 12.776], [2.216, 6.684, 14.421], [-2.256, 6.631, 14.464], [0.043, 6.935, 15.55], [0.018, 2.472, 15.542], [-1.07, 4.679, 16.306], [3.42, 4.671, 16.316], [-3.199, 3.975, 17.43], [1.262, 3.967, 17.394], [0.021, 6.199, 18.222], [0.016, 1.745, 18.21], [-2.065, 6.986, 19.335], [-2.07, 2.509, 19.351], [-3.358, 4.742, 20.109], [1.143, 4.734, 20.112], [3.551, 3.917, 21.342], [-0.932, 3.945, 21.29], [-2.226, 6.181, 22.027], [2.217, 6.2, 22.065], [0.162, 2.552, 23.21], [0.154, 6.975, 23.274], [3.484, 4.77, 23.945], [-1.04, 4.772, 23.968]]}}, {"contact_face": "(010)", "contact_strains_percent": [-0.0, -1.2], "area_angstrom2": 39.9, "formula": "Cd8Ga28Te18Zn8", "electron_barrier_eV": 0.43, "hole_barrier_eV": 1.05, "interface_energy_J_per_m2": 0.44, "k_mesh": [4, 4, 1], "largest_force_eV_per_angstrom": 0.058, "relaxation_settled": true, "thickest_mixed_layer_angstrom": 0.0, "contact_atoms": 28, "contact_atoms_over_3.6_angstrom_from_the_semiconductors": 22, "structure_from_the_learned_potential": {"lattice_angstrom": [[4.468, 4.468, 0.0], [-4.468, 4.468, 0.0], [-2.124, -2.012, 41.672]], "species": ["Ga", "Ga", "Ga", "Ga", "Ga", "Ga", "Te", "Te", "Cd", "Cd", "Te", "Te", "Zn", "Zn", "Te", "Te", "Cd", "Cd", "Te", "Te", "Zn", "Zn", "Te", "Te", "Cd", "Cd", "Te", "Te", "Zn", "Zn", "Te", "Te", "Cd", "Cd", "Te", "Te", "Zn", "Zn", "Te", "Te", "Ga", "Ga", "Ga", "Ga", "Ga", "Ga", "Ga", "Ga", "Ga", "Ga", "Ga", "Ga", "Ga", "Ga", "Ga", "Ga", "Ga", "Ga", "Ga", "Ga", "Ga", "Ga"], "cartesian_positions_angstrom": [[2.242, 2.997, -16.406], [-2.226, 2.997, -16.406], [0.012, 2.209, -15.5], [0.012, 6.677, -15.5], [-0.006, 0.013, -14.441], [-0.005, 4.481, -14.441], [2.229, 4.465, -12.751], [-2.239, 4.465, -12.751], [2.238, 6.699, -11.024], [-2.23, 6.699, -11.024], [0.002, 6.701, -9.306], [0.002, 2.233, -9.306], [0.001, 0.0, -7.833], [0.001, 4.468, -7.833], [2.234, 4.468, -6.376], [-2.234, 4.468, -6.376], [2.234, 2.234, -4.653], [2.234, 6.702, -4.653], [0.0, 6.702, -2.929], [0.0, 2.234, -2.929], [0.0, 0.0, -1.464], [0.0, 4.468, -1.464], [2.234, 4.468, 0.0], [-2.234, 4.468, 0.0], [2.234, 2.234, 1.724], [2.234, 6.702, 1.724], [0.0, 6.702, 3.447], [0.0, 2.234, 3.447], [0.0, 0.0, 4.912], [0.0, 4.468, 4.912], [2.234, 4.468, 6.376], [-2.234, 4.468, 6.376], [2.241, 2.234, 8.091], [2.241, 6.701, 8.091], [0.005, 6.696, 9.832], [0.006, 2.229, 9.832], [0.004, 4.462, 11.279], [0.004, 8.93, 11.278], [-2.229, 4.463, 12.754], [2.239, 4.462, 12.755], [2.265, 6.703, 14.458], [-2.203, 6.703, 14.458], [0.066, 2.181, 15.506], [0.066, 6.649, 15.506], [-0.693, 4.391, 16.435], [3.775, 4.391, 16.435], [0.07, 2.113, 18.13], [0.07, 6.581, 18.13], [-2.327, 4.962, 18.229], [2.141, 4.962, 18.23], [0.045, 8.752, 19.681], [0.045, 4.285, 19.681], [-2.098, 2.701, 19.684], [2.37, 2.701, 19.684], [2.278, 6.577, 22.11], [-2.189, 6.577, 22.11], [0.052, 0.621, 22.062], [0.052, 5.088, 22.062], [2.307, 4.35, 23.584], [-2.161, 4.35, 23.584], [0.068, 7.338, 23.593], [0.068, 2.87, 23.593]]}, "structure_relaxed_in_r2scan": {"lattice_angstrom": [[4.468, 4.468, 0.0], [-4.468, 4.468, 0.0], [-2.137, -2.144, 41.652]], "species": ["Ga", "Ga", "Ga", "Ga", "Ga", "Ga", "Te", "Te", "Cd", "Cd", "Te", "Te", "Zn", "Zn", "Te", "Te", "Cd", "Cd", "Te", "Te", "Zn", "Zn", "Te", "Te", "Cd", "Cd", "Te", "Te", "Zn", "Zn", "Te", "Te", "Cd", "Cd", "Te", "Te", "Zn", "Zn", "Te", "Te", "Ga", "Ga", "Ga", "Ga", "Ga", "Ga", "Ga", "Ga", "Ga", "Ga", "Ga", "Ga", "Ga", "Ga", "Ga", "Ga", "Ga", "Ga", "Ga", "Ga", "Ga", "Ga"], "cartesian_positions_angstrom": [[2.199, 3.173, -16.154], [-2.269, 3.173, -16.154], [-0.046, 2.182, -15.573], [-0.046, 6.65, -15.573], [0.023, 0.007, -14.464], [0.023, 4.475, -14.464], [2.249, 4.421, -12.772], [-2.219, 4.421, -12.772], [2.233, 6.66, -11.042], [-2.234, 6.66, -11.042], [-0.0, 6.683, -9.307], [-0.0, 2.216, -9.307], [0.0, -0.014, -7.842], [0.0, 4.454, -7.842], [2.234, 4.468, -6.376], [-2.234, 4.468, -6.376], [2.234, 2.234, -4.653], [2.234, 6.702, -4.653], [0.0, 6.702, -2.929], [0.0, 2.234, -2.929], [0.0, 0.0, -1.464], [0.0, 4.468, -1.464], [2.234, 4.468, 0.0], [-2.234, 4.468, 0.0], [2.234, 2.234, 1.724], [2.234, 6.702, 1.724], [0.0, 6.702, 3.447], [0.0, 2.234, 3.447], [0.0, 0.0, 4.912], [0.0, 4.468, 4.912], [2.234, 4.468, 6.376], [-2.234, 4.468, 6.376], [2.26, 2.234, 8.103], [2.26, 6.702, 8.103], [0.029, 6.712, 9.834], [0.029, 2.244, 9.834], [0.039, 4.479, 11.302], [0.039, 8.947, 11.302], [-2.186, 4.468, 12.773], [2.281, 4.468, 12.773], [2.28, 6.689, 14.502], [-2.187, 6.689, 14.502], [0.122, 2.405, 15.626], [0.122, 6.872, 15.626], [-0.897, 4.607, 16.118], [3.57, 4.607, 16.118], [0.071, 2.083, 18.137], [0.071, 6.551, 18.137], [-2.326, 4.834, 18.171], [2.142, 4.834, 18.171], [-0.014, 8.758, 19.666], [-0.014, 4.291, 19.666], [-2.169, 2.627, 19.663], [2.298, 2.627, 19.663], [2.296, 6.57, 22.096], [-2.171, 6.57, 22.096], [0.068, 0.535, 22.056], [0.068, 5.002, 22.056], [2.315, 4.321, 23.554], [-2.152, 4.321, 23.554], [0.071, 7.236, 23.637], [0.071, 2.768, 23.637]]}}], "notes_on_the_results": {"notes": ["in cells 1 and 2 the two interfaces together are rich in the semiconductor's anions, as the search could choose among a face's endings and add atoms; a real contact with fewer to draw on could have another barrier", "the search could add or remove atoms at the chemical potentials given, as if from a reservoir, and the interface energy includes what that gained; had the two crystals been their only source, with pure elements left over or the alloy's proportions shifted, the same cells would give 0.63 J/m², or less if those elements reacted in turn", "along (001) this ordered alloy is a stack of pure planes, and the search tried only three of each face's four endings, so which parent compound's layer meets the contact, and a surplus of up to a plane, may come from that limit or from only a slight preference"]}, "run_times": ["structure search with the learned potential PET-MAD, 2 runs (62 to 63 atoms): 303 to 407 s each on 16 vCPUs (AMD EPYC, Intel Xeon).", "r²SCAN relaxation in our DFT code, 2 runs (62 to 63 atoms): 68 to 110 s each on 16 vCPUs (AMD EPYC).", "r²SCAN single point in our DFT code (63 atoms): 121 s on 16 vCPUs (AMD EPYC).", "r²SCAN single point in our DFT code (62 atoms): 57 s on 16 vCPUs (AMD EPYC)."]}